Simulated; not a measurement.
{"formula": "Pb4O(BO3)(PO4)", "space_group": "P2_1/c", "property": "point defect", "of": {"defect": "Pb vacancy", "site": ["Pb", "4e", 0.2724, 0.5085, 0.7688]}, "method": {"name": "r²SCAN supercell at one k-point, searched from several starting structures in PBEsol, corrected for its size, and set against HSE06's band edges", "program": "VASP 6.6.1, with our DFT code for the band edges and the permittivity, and pydefect 0.10.1 for the correction"}, "notes": ["The remaining notes are on the crystal's structure and ground state.", "The gap in r²SCAN is typically 20 to 30% too narrow, by our tests.", "With spin–orbit coupling a gap in r²SCAN is usually too narrow, so it needn't be nearer the real one than the gap without."], "caution": "Some of these results are doubtful; see the notes after them.", "values": {"host_band_gap_eV": 3.91, "stable_charges": [0, -2, -3], "further_charges_may_be_stable": true, "transition_levels": [{"charges": "0/-2", "above_valence_band_eV": 0.94, "below_conduction_band_eV": 2.98}, {"charges": "-2/-3", "above_valence_band_eV": 3.69, "below_conduction_band_eV": 0.22}], "formation_energy_with_fermi_level_at_valence_band_top_eV": {"0": 2.86, "-2": 4.74, "-3": 8.43, "-4": 12.5}, "formation_energy_with_fermi_level_in_mid_gap_eV": 0.82, "growth_for_these_energies": {"favours_the_defect": "most", "chemical_potentials_from_elements_at_0_K_eV": {"Pb": -1.46}, "in_equilibrium_with": ["O₂ gas at 1000 K and 1 bar", "solid Pb₂B₂O₅ from the Materials Project", "solid Pb₄O(PO₄)₂ from the Materials Project"]}, "opposite_growth": {"chemical_potentials_from_elements_at_0_K_eV": {"Pb": 0.0}, "in_equilibrium_with": ["elemental Pb"], "adds_to_formation_energy_eV": 1.46}, "unpaired_electrons": {"0": 0, "-2": 0, "-3": 1}, "capture_of_a_carrier": {"charge_before": -3, "captures": "hole", "zero_phonon_line_eV": 3.69, "relaxation_energy_eV": 1.37, "mean_phonon_energy_meV": 28, "huang_rhys_factor": null, "classical_barrier_to_nonradiative_capture_eV": 0.98, "emission_peak_if_radiative_eV": 2.32, "emission_width_at_300_K_eV": 0.66}}, "structure": {"cell": {"a": 10.202, "b": 7.029, "c": 13.004, "beta": 112.93}, "sites": [["Pb", "4e", 0.0465, 0.1966, 0.4247], ["Pb", "4e", 0.2594, 0.0086, 0.7938], ["Pb", "4e", 0.2724, 0.5085, 0.7688], ["Pb", "4e", 0.3662, 0.7278, 0.0674], ["B", "4e", 0.0398, 0.7396, 0.3585], ["P", "4e", 0.3974, 0.2503, 0.1031], ["O", "4e", 0.0251, 0.126, 0.5983], ["O", "4e", 0.0347, 0.0973, 0.2123], ["O", "4e", 0.1851, 0.7484, 0.8859], ["O", "4e", 0.2098, 0.7202, 0.1639], ["O", "4e", 0.2941, 0.0821, 0.0917], ["O", "4e", 0.3242, 0.1093, 0.5055], ["O", "4e", 0.4323, 0.1417, 0.7141], ["O", "4e", 0.4627, 0.6767, 0.4022]], "relaxed_in": "r²SCAN", "starting_structure": "a measured one from the Crystallography Open Database"}, "ground_state": {"method": "r²SCAN", "program": "our DFT code", "energy_above_hull_meV_per_atom": 0, "magnetic_order": "none"}, "notes_on_the_results": {"notes": ["Charges from +2 to −4 were calculated, in a supercell of 112 atoms whose images lie 12.4 Å apart. There, at one mean-value k-point, away from Γ, VASP relaxed 52 defect structures with PBEsol, and then, with r²SCAN, the best at each charge that the defect held. A relaxation stops, often at its first step in the second functional, once it is predicted to gain under 4 meV more in the first or 8 meV in the second, and that gain is counted. One that runs out of steps may have up to 50 meV left. The size correction (after Kumagai and Oba) uses a static permittivity of 20 to 33 by axis. Of three sites it is on the one that is lowest at a charge of −2, by 0.08 and 0.27 eV in PBEsol. Its other charges were started only there, and on another site its levels may differ. Of the four sites that Pb has, only three were calculated.", "Aligned by the mean electrostatic potential, HSE06's valence-band top lies 0.50 eV below r²SCAN's, and its conduction-band bottom 0.17 eV above r²SCAN's, whose gap is 3.24 eV with the supercell's settings. These values leave out spin–orbit coupling, which narrows the ground state's gap by 0.23 eV. Unless it is said below, a deep level stays put while those edges move, so its depth changes by that edge's shift.", "The level (0/−2) is where those two charges cross, but the charge −1 may be stable between them, since its hole might trap itself in so polar a crystal, and no distortion that would trap it was calculated. The charge of 0 may not be stable at all, since the state at a charge of −1 may lie lower.", "At a charge of −2, its 4 nearest O (at first 2.29 to 2.65 Å away) move by 0.2 to 0.4 Å outwards. At a charge of −3, with one unpaired electron and 49% of the atoms' spin on one Pb, its 4 nearest O (at first 2.29 to 2.65 Å away) move about 0.25 Å outwards. At a charge of 0, its 4 nearest O (at first 2.29 to 2.65 Å away) move by 0.1 to 0.5 Å outwards. At a charge of +2, one O atom nearby moves 1.2 Å, and then has 1 B at 1.40 Å, while 4 other O atoms move 0.6 to 1.0 Å.", "At a charge of −4 it or the atoms near it can rearrange, but the best such structure that was found misses being stable by 0.16 eV where it comes nearest: one O atom nearby moves 2.4 Å, and then has 1 B at 1.50 Å.", "At a charge of −3 the defect can capture a hole from the valence-band top, which frees 3.69 eV. The atoms then move, by 14.2 amu^½ Å in mass-weighted distance, and give 1.37 eV to phonons, so the emission peaks at 2.32 eV. Of that relaxation, 0.19 eV is the correction for the cell's size, mostly for the ions' polarisation beyond it. The motion and its forces are only those within the cell. By the forces that set off that motion, the phonons' mean energy is 28 meV, and so the Huang–Rhys factor is 48. That makes the band 0.46 eV wide at half its height in the cold, and 0.66 eV at 300 K. The two states' parabolas cross 0.98 eV up, which is the classical barrier to capture without light. Any error in HSE06's gap passes into these energies. Stiff modes rule the phonons' mean energy, and far softer ones the atoms' motion, so that Huang–Rhys factor can't be trusted. The hole is taken from its band's edge, though by this method it first traps itself in this crystal, by 0.51 eV, which would lower the zero-phonon line by as much. In our tests in GaN, this method's emission peaks were 0.15 to 0.9 eV too low.", "At the higher charges, the vacancy's holes can bond the anions around it in many ways. So further starting structures brought those anions together, or moved one towards the empty site. The most promising new structures, if any, were also relaxed in r²SCAN, and count where it finds them clearly lower. A still lower one isn't ruled out. That near the conduction-band bottom, and at so high a charge, (−2/−3) may not lie in the gap at all, given the error of the correction for the cell's size.", "These further numbers aren't settled. A state at a charge of −1 isn't counted, since a carrier might trap itself more deeply. If it is counted, then by r²SCAN's own states, at +2, +1, 0, −1, −2, −3 and −4, the metastable (−1/−2) lies 0.29 eV above the valence-band top. A carrier in a wide orbital is counted from its band edge there, and moves with it from r²SCAN to HSE06. The energy of so spread a hole depends on the cell. At its one k-point, the perfect crystal's highest filled level lies 0.07 eV below the valence-band top.", "At a charge of +2, but for the move of the valence-band top to HSE06's, holes are bound hardly more deeply than in the perfect crystal, if at all, and may lie on the host. So that charge isn't counted. Whether a charge more positive than 0 is stable isn't known, since that turns on an energy that this method can't give.", "These numbers aren't settled, and are only for information. With the Fermi level at the valence-band top, the formation energy came out at 1.31 eV at a charge of +2 and 2.74 eV at +1. Counted from the valence-band top, the runs put the level (+2/0) at 0.78 eV.", "O₂ is taken as no richer than at 1000 K and 1 bar, and all else is at 0 K. With the Fermi level less than 1.54 eV below the conduction-band bottom its energy is below zero, so it would form until it had pushed the Fermi level back.", "The size correction reaches 1.7 eV, so the energy at a charge of −4 is less sure. By this method, the last electron at a charge of −3 is bound hardly more deeply, if at all, than one that traps itself in the perfect crystal, which gains 0.60 eV with its self-interaction avoided. So it may belong or pass to the host, and that charge may not be stable. Only the nearest neighbours are listed, so longer bonds may be left out. In such a compound of Pb, HSE06's gap may be too wide as well as too narrow, and the levels' depths err with it. The edges' error also passes into the formation energies of charged states, and of those with a shallow or localised carrier.", "The remaining notes are on the crystal's structure and ground state.", "The ground state's band edges weren't searched for again with spin–orbit coupling, so its gap with that may be too wide."], "on_the_method": {"known_error": "This sort of defect wasn't checked systematically, but donors' levels deeper than 0.1 eV were 0.4 eV from measured ones on average, and anion vacancies' 0.6 eV; formation energies were 0.5 eV off for Schottky and Frenkel pairs, nearly all in halides, and a like calculation of neutral oxygen vacancies was 0.8 eV off."}}, "run_times": {"this_property": ["Our DFT code, r²SCAN single point (56 atoms, 12 k-points): 13 s on 16 vCPUs (Intel Xeon).", "Our DFT code, HSE06 single point with band energies (56 atoms, 9 k-points, bands at 1 k-point): 5.0 min on 32 vCPUs (Intel Xeon).", "Our DFT code, r²SCAN single point with band energies (56 atoms, 24 k-points, bands at 4 k-points): 12 s on 16 vCPUs (AMD EPYC).", "Our DFT code, r²SCAN DFPT Γ-point phonons, permittivity and Born charges with their ground state (56 atoms, 12 k-points, further k-points of its own for the field's response): 3.5 min on 16 vCPUs (AMD EPYC).", "pydefect, finite-size charge corrections, 66 runs: 2 to 7 s each on 4 vCPUs, summing to 2.9 min.", "Its runs, timed or not, include those on the perfect crystal, and any on an element, but not those behind its hull of competing phases."]}}